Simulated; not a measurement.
{"formula": "Sr4BiAsI2", "space_group": "P2/m", "property": "refractive index and optical absorption", "method": {"name": "r²SCAN with spin–orbit coupling, by independent particles, with the shift that would give HSE06's gap without the coupling, and without excitons, local fields or phonons", "program": "dft", "known_error": "In our tests it missed 15 measured gaps of compounds of Tl, Pb or Bi by 0.4 eV on average, mostly too low, and eight refractive indices were 4% too high."}, "notes": ["Each transition is smeared by 0.1 eV, which limits how well an onset is placed.", "The remaining notes are on the crystal's structure and ground state.", "The ground state's two gaps alone don't show whether spin–orbit coupling has inverted the bands.", "Without spin–orbit coupling, the gap in r²SCAN+rVV10 of a compound of Pb, Bi or Po can be far wider than the real one, as it is in PbTe and Bi₂Te₃.", "With spin–orbit coupling a gap in r²SCAN+rVV10 is usually too narrow, unless the bands are inverted, so it needn't be nearer the real one than the gap without."], "caution": "Some of these results are doubtful; see the notes after them.", "structure": {"cell": {"a": 8.22, "b": 4.73, "c": 8.26, "beta": 109.38}, "sites": [["Sr", "2m", 0.276, 0, 0.7951], ["Sr", "2n", 0.2499, 0.5, 0.2097], ["Bi", "1a", 0, 0, 0], ["As", "1e", 0.5, 0.5, 0], ["I", "1f", 0, 0.5, 0.5], ["I", "1g", 0.5, 0, 0.5]], "relaxed_in": "r²SCAN+rVV10", "starting_structure": "a calculated one from the Alexandria database"}, "values": {"refractive_index_at_long_wavelengths": 2.47, "electronic_permittivity": 6.13, "refractive_index_at_589_nm": 2.8, "refractive_index_at_589_nm_by_polarisation": {"along b": 2.73, "perpendicular to the ab plane": 2.76, "along a": 2.92}, "birefringence_at_long_wavelengths": 0.043, "birefringence_at_589_nm": 0.199, "abbe_number": null, "onset_of_direct_absorption_at_1_per_μm_eV": 1.51, "onset_above_band_gap_eV": 0.3, "onset_of_direct_absorption_at_10_per_μm_eV": 2.35, "direct_absorption_at_589_nm_per_μm": 6.9, "efficiency_of_an_ideal_solar_cell_0.5_μm_thick_by_direct_absorption_percent": 26.2}, "ground_state": {"method": "r²SCAN+rVV10", "program": "dft", "energy_above_hull_meV_per_atom": 20, "magnetic_order": "none"}, "notes_on_the_results": {"notes": ["Every transition is moved up by 0.27 eV, which without the coupling would make the least direct gap 1.51 eV, as in HSE06. The coupling narrows r²SCAN's least direct gap by 0.30 eV, to 0.93 eV, which the shift makes 1.21 eV. It narrows r²SCAN's band gap by 0.30 eV, and the same change turns the 1.51 eV in HSE06 into 1.21 eV.", "Direct absorption that is under 1 per μm, but can still matter in a thick piece, begins at the least direct gap of 1.21 eV.", "Some polarisation reaches 1 per μm at 1.29 eV, and at 1.67 eV all of them do, a spread of 0.37 eV. The first polarisation lies along b and the last at 18° from c, 90° apart.", "Up to 8 eV, the mean ε₂, smoothed by 0.1 eV, has a peak of 6.7 at 4.0 eV.", "Light of 589 nm lies above the direct gap, so the index there is the real part of a complex one, which we haven't tested and which can change fast with the wavelength. The mean index rises by 0.0453 from 656 to 486 nm, for an Abbe number of 39.8, which doesn't count, since the crystal absorbs at or near those wavelengths.", "Sunlight (AM1.5G) offers 39.7 mA/cm² above the band gap of 1.21 eV, of which a film 500 nm thick on a mirror, with no reflection at its front, absorbs 31.4. With only the radiative loss of a perfect absorber with that gap, a film's efficiency would be 26.2%.", "Without the coupling, by the same functional and shift, absorption would reach 1 per μm at 1.81 eV, which is 0.30 eV above its band gap of 1.51 eV; the spread between polarisations would be 0.48 eV; at 589 nm the absorption would be 4.6 per μm and the index 2.91; a film's efficiency would be 24.4%."]}, "run_times": {"this_property": ["r²SCAN single point, 2 runs (8 atoms): 10 s (32 k-points) and 24 s (120 k-points) on 4 vCPUs (Intel Xeon).", "r²SCAN single point with band energies, 2 runs (8 atoms, 32 k-points): 18 s (bands at 19 k-points) and 33 s (bands at 88 k-points) on 4 vCPUs (Intel Xeon).", "HSE06 single point with band energies (8 atoms, 54 k-points, bands at 6 k-points): 24 s on 16 vCPUs (Intel Xeon).", "r²SCAN+SOC single point with band energies (8 atoms, 32 k-points, with a search for the band edges over many further k-points): 18 s on 16 vCPUs (Intel Xeon).", "r²SCAN+SOC single point with independent-particle optics (8 atoms, 128 k-points, 1,024-point k-mesh for the optics, 248 bands): 7.4 min on 16 vCPUs (Intel Xeon).", "r²SCAN single point with independent-particle optics (8 atoms, 128 k-points, 1,024-point k-mesh for the optics, 124 bands): 59 s on 16 vCPUs (Intel Xeon).", "r²SCAN single point with independent-particle optics (8 atoms, 54 k-points, 124 bands, k·p interpolation between the k-points): 90 s on 4 vCPUs (Intel Xeon).", "Together these used 2.6 vCPU-hours."]}}